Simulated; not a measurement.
{"material": "amorphous Si₃₅Se₆₅", "nominal_atomic_percent": {"Se": 65.0, "Si": 35.0}, "how_its_cells_were_made": "A learned potential (a NEP) cooled 6 melts of about 100 atoms (starting temperature 1200 K) at 0.7 K/ps, under 0.3 GPa, and another, PET-MAD, annealed them. VASP, in r²SCAN+rVV10 without spin, then relaxed each glass's atoms and volume at 0 K. The melts were cooled under a load, which was chosen to bring six trial glasses near their measured densities. So fast a quench leaves more disorder than a real glass has, and the composition may really crystallise or unmix.", "cell": "Number 5 of 6. One cell's values scatter about the glass's.", "atoms_in_the_cell": {"Se": 65, "Si": 35}, "structure": {"method": "A learned potential's quench, last relaxed in r²SCAN+rVV10 by our DFT code.", "cubic_cell_side_angstrom": 14.574, "positions_angstrom": {"Se": [[11.3, 12.53, 13.56], [0.84, 7.23, 7.05], [12.34, 4.08, 12.43], [2.87, 13.9, 4.34], [6.08, 13.94, 2.85], [6.03, 1.71, 14.29], [13.86, 9.9, 12.81], [13.83, 9.17, 4.2], [6.66, 4.22, 8.52], [12.08, 4.15, 2.41], [7.75, 11.98, 0.39], [5.97, 5.14, 1.21], [4.53, 11.12, 9.37], [3.34, 10.03, 12.86], [7.5, 10.0, 3.72], [2.31, 4.47, 0.55], [1.38, 3.48, 11.63], [13.5, 10.71, 7.86], [11.33, 6.73, 5.4], [3.36, 14.24, 8.47], [7.67, 2.64, 3.0], [8.19, 2.09, 11.38], [6.35, 4.95, 12.26], [9.71, 3.61, 5.51], [10.0, 9.38, 0.92], [10.78, 10.93, 5.79], [3.88, 10.82, 2.85], [13.33, 2.3, 9.35], [5.42, 7.48, 9.45], [5.5, 1.52, 5.92], [1.79, 5.21, 3.99], [13.53, 4.05, 5.99], [6.1, 8.6, 0.85], [3.89, 2.49, 2.73], [7.9, 6.81, 6.65], [10.47, 4.85, 8.74], [11.65, 1.0, 4.47], [4.9, 13.58, 12.07], [13.65, 6.12, 9.9], [1.44, 6.97, 12.71], [7.86, 9.74, 11.26], [1.45, 12.42, 11.24], [7.55, 10.15, 7.81], [1.41, 8.98, 9.76], [6.85, 14.39, 8.83], [12.56, 1.15, 0.6], [14.0, 12.65, 4.64], [0.54, 0.73, 6.53], [1.8, 1.05, 14.04], [10.12, 6.84, 11.98], [4.46, 2.28, 10.7], [2.49, 8.05, 1.56], [5.66, 12.19, 6.1], [10.71, 8.44, 8.83], [1.97, 3.87, 7.72], [4.8, 7.49, 4.38], [14.53, 12.83, 1.03], [11.7, 14.17, 7.54], [13.67, 6.88, 0.74], [10.31, 11.97, 9.64], [0.49, 1.69, 2.95], [2.31, 10.38, 6.2], [9.28, 3.86, 14.43], [10.89, 12.69, 2.46], [9.15, 6.21, 2.75]], "Si": [[1.33, 6.46, 0.36], [9.56, 6.68, 9.78], [7.84, 9.94, 1.44], [13.86, 7.6, 13.13], [9.98, 11.65, 0.63], [13.08, 10.8, 5.6], [0.01, 2.73, 7.51], [1.24, 8.62, 5.3], [4.7, 12.57, 4.05], [13.94, 4.0, 10.79], [11.53, 11.92, 7.72], [5.49, 9.18, 3.01], [9.81, 5.57, 6.69], [2.56, 7.37, 3.76], [8.1, 4.49, 1.72], [1.83, 10.96, 8.48], [0.65, 3.2, 13.89], [12.83, 2.04, 2.87], [6.26, 9.6, 9.61], [5.84, 2.9, 1.65], [7.35, 6.39, 8.85], [4.63, 0.75, 3.96], [6.46, 3.38, 10.61], [5.28, 14.2, 7.17], [7.46, 3.18, 13.25], [0.28, 0.53, 0.96], [12.38, 6.28, 11.81], [3.65, 11.79, 11.44], [9.17, 10.01, 9.39], [13.17, 14.41, 5.81], [4.94, 0.16, 10.05], [12.33, 13.35, 0.86], [0.94, 5.18, 6.12], [1.3, 10.16, 11.71], [10.65, 5.03, 4.02]]}}, "density": {"method": "The volume that VASP's r²SCAN+rVV10 gave after the learned potential's quench.", "known_error": "It was about 4% under the measured density in 32 chalcogenide glasses and films.", "g_per_cm3": 3.28}, "thermal_conductivity": {"method": "Calculated by the harmonic theory of Allen and Feldman, in r²SCAN+rVV10 without spin, by our plane-wave PAW DFT code. That relaxed the cell's atoms again at its volume, to 0.003 eV/Å, and found its force constants by perturbation theory, at 300 eV and Γ. They were interpolated to 4×4×4 wavevectors, with the long-ranged forces of the Born charges. A mode's diffusivity sums its couplings to the others by the heat flux, and we gave that sum's delta function a Gaussian's standard deviation of 0.52 meV, which is four spacings of the lower half of the modes. The modes have Bose–Einstein statistics, and the structure is frozen at every temperature. Anharmonicity, the long free paths of sound waves, any electrons' heat and a film's interfaces are left out.", "known_error": "It usually reads low, and it failed its check on changes. For about 35 chalcogenide glasses and films at room temperature, it gave a median of about 0.75 of the measured value, and 0.6 to 1.15 for eight in ten. Most bulk selenides read about 0.7, as did Ge₂Sb₂Te₅, the best-measured film, while one laboratory's films and two Te-rich glasses mostly read high. It followed the changes among bulk Ge–Ga–Se glasses, but among like tellurides it did worse than assuming none. Other temperatures are unchecked, and many such glasses soften or crystallise below 600 K.", "at_300_k_w_per_m_k": 0.171, "along_x_y_and_z_at_300_k_w_per_m_k": [0.143, 0.196, 0.173], "by_temperature_w_per_m_k": {"100 K": 0.132, "150 K": 0.148, "200 K": 0.159, "250 K": 0.166, "300 K": 0.171, "400 K": 0.176, "500 K": 0.179, "600 K": 0.18}}, "dielectric_response": {"method": "Perturbation theory in r²SCAN+rVV10 by our DFT code, on one shifted k-point, with the ions' part from the harmonic modes at Γ. One soft mode can dominate that part in a cell.", "known_error": "These weren't checked against measurements, and defect levels in a quenched cell's gap can inflate them. In 99 chalcogenide cells the electronic constant was a median 6% above that of a method in VASP, and the static one 9%.", "electronic_dielectric_constant": 4.77, "static_dielectric_constant": 6.48, "mean_born_charges_e": {"Se": -1.16, "Si": 2.15}}, "run_times": ["r²SCAN+rVV10 relaxation, perturbation theory with a field and Allen–Feldman sums in our DFT code (100 atoms): 834 s on 16 vCPUs (AMD EPYC)."]}